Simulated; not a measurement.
{"material": "amorphous Hf₈₁Y₁₉ oxide", "family": "amorphous high-κ oxides", "design": {"base": "Hf", "second": "Y", "second_percent": 19, "third": null, "third_percent": 0, "fourth": null, "fourth_percent": 0, "nitrogen": 0}, "nominal_atomic_percent": {"Hf": 27.88, "O": 65.58, "Y": 6.54}, "method": "One cell of this glass, which learned potentials quenched from the melt and DFT then relaxed. One cell's values scatter about the glass's. Springs kept the hot anions from pairing. So fast a quench leaves more disorder than a real glass has, and the composition may really crystallise or unmix. VASP then calculated the cells in r²SCAN+rVV10 at one k-point, without spin. A cell counts as relaxed if no force is over 0.15 eV/Å. A learned potential proposes how the ions follow a strain or a field, and directions in which it slides are pinned. That can leave one cell's modulus a fifth too high. The moduli are Voigt's averages, an upper bound. Neighbours are counted within 1.32 times the cation's usual distance to its three nearest anions, and their means are over the cations. The mean bond length averages each kind of bond's median. The formation energy is from the elements' crystals and molecules, whose runs had their own cutoff and k-meshes, with no correction. The electrons' responses are plain r²SCAN's. The spectrum is of independent electrons on a finer mesh, with the empty bands raised by HSE06's shift. Tauc's line is fitted where α is 30,000 to 200,000 per cm, and no gap is given where it ends well below the cells' lowest transitions. The index is at 633 nm, from ε∞ in a finite field, with that spectrum's dispersion.", "check_against_measurements": {"summary": "Against measurements on dense films and bulk glasses of oxides and oxynitrides, this method's mean error, and its root-mean-square error in a change, were: density 1% low and 5% (45 cases); Young's modulus 18% low and 21% (29 cases); index 1% high and 3% (34 cases); dielectric constant κ 3% low and 37% (76 cases); Tauc gap 13% low and 23% (31 cases, and 1 with no value). Over amorphous materials of all sorts, they were 1% high and 2% for 50 bond lengths, and 1% high and 13% for 53 coordination numbers. No formation energy or thermal conductivity was compared.", "properties": {"density": {"bar": "met", "least_change_taken_as_resolved": "12%"}, "Young's modulus": {"bar": "missed, with an error in a change of 21% (23% among films), against a bar of 11% and 64% for predicting no change", "least_change_taken_as_resolved": "26%"}, "refractive index": {"bar": "missed, with an error in a change of 4.1% among films, against a bar of 3.5% and 19% for predicting no change", "least_change_taken_as_resolved": "7%"}, "dielectric constant κ": {"bar": "missed, with an error in a change of 37% (45% among films), against a bar of 15% and 90% for predicting no change", "least_change_taken_as_resolved": "57%"}, "Tauc gap": {"bar": "missed, with an error in a change of 23%, against a bar of 9% and 39% for predicting no change", "least_change_taken_as_resolved": "26%"}, "mean bond length": {"bar": "missed, with an error in a change of 2.7% among films, against a bar of 2% and 22% for predicting no change", "least_change_taken_as_resolved": "4%"}, "mean coordination number": {"bar": "missed, with an error in a change of 13% (15% among films), against a bar of 10% and 69% for predicting no change", "least_change_taken_as_resolved": "17%"}}}, "atoms_in_the_cell": {"Hf": 28, "O": 68, "Y": 8}, "density_g_per_cm3": 7.943, "youngs_modulus_gpa": 93.837, "mean_coordination": 6.0, "mean_bond_length_angstrom": 2.136, "formation_energy_ev_per_atom": -3.724, "static_dielectric_constant": 16.434, "refractive_index": 2.001, "tauc_gap_ev": 5.636, "bulk_modulus_gpa": 103.144, "shear_modulus_gpa": 34.796, "electronic_dielectric_constant": 3.893, "hse06_gap_between_levels_at_gamma_ev": 5.414, "failures": [], "structure_from_the_learned_potential": {"cubic_cell_side_angstrom": 11.248, "positions_angstrom": {"Hf": [[8.545, 3.875, 7.781], [10.982, 8.365, 9.13], [3.001, 6.452, 8.891], [7.944, 7.354, 2.966], [8.592, 9.982, 6.904], [8.955, 0.657, 1.853], [3.478, 3.531, 7.349], [8.803, 1.642, 4.863], [10.74, 9.153, 1.092], [8.398, 2.784, 10.817], [2.3, 0.071, 8.45], [8.204, 10.776, 10.045], [3.239, 0.781, 1.035], [5.61, 0.237, 3.407], [6.335, 4.678, 4.903], [2.942, 7.015, 5.439], [3.62, 4.147, 11.093], [0.173, 2.301, 10.718], [5.097, 0.948, 6.337], [0.594, 6.001, 10.954], [0.238, 4.315, 5.596], [10.516, 1.283, 7.665], [8.966, 3.868, 2.609], [1.404, 1.455, 5.247], [5.572, 8.627, 4.824], [2.221, 9.688, 3.413], [6.1, 9.348, 0.947], [2.778, 9.026, 10.906]], "O": [[0.644, 1.083, 9.266], [10.572, 10.853, 1.961], [2.366, 10.232, 1.342], [7.979, 3.529, 4.396], [9.61, 10.99, 8.453], [9.557, 7.924, 1.977], [10.565, 4.578, 3.699], [9.873, 1.994, 3.191], [2.997, 5.759, 7.036], [4.546, 4.204, 5.674], [9.527, 11.226, 5.748], [1.386, 9.57, 9.045], [6.347, 9.758, 10.253], [7.826, 2.531, 1.449], [5.276, 5.093, 0.114], [4.275, 8.391, 0.858], [10.748, 2.284, 5.706], [1.443, 1.817, 0.947], [1.617, 3.152, 4.129], [6.65, 9.039, 3.061], [5.671, 1.915, 4.575], [3.346, 10.96, 10.344], [3.793, 1.269, 2.877], [0.467, 5.87, 1.645], [7.938, 10.45, 0.866], [8.124, 5.542, 2.16], [7.189, 8.658, 6.251], [9.61, 1.095, 11.089], [7.221, 7.296, 8.693], [1.722, 8.474, 4.97], [3.765, 4.541, 9.085], [9.952, 2.803, 9.083], [3.866, 8.183, 9.313], [2.706, 6.212, 10.937], [7.721, 0.509, 3.479], [9.963, 4.957, 6.839], [4.278, 10.909, 7.767], [10.14, 3.553, 0.74], [4.208, 9.949, 3.836], [4.233, 2.228, 11.204], [4.427, 8.114, 6.411], [3.07, 4.339, 1.846], [9.774, 8.413, 7.48], [1.529, 3.403, 6.831], [7.241, 1.372, 10.056], [3.109, 1.921, 8.636], [1.334, 5.827, 4.901], [5.477, 2.335, 7.656], [6.01, 10.678, 5.341], [9.278, 7.267, 4.539], [5.457, 4.648, 3.144], [1.233, 4.046, 10.705], [0.866, 8.541, 2.476], [5.243, 11.132, 1.397], [9.771, 9.368, 10.459], [1.035, 6.742, 8.885], [6.698, 6.673, 4.616], [6.791, 7.412, 1.058], [7.222, 4.951, 6.786], [0.88, 8.182, 11.111], [3.323, 1.693, 5.834], [7.165, 10.631, 8.129], [0.978, 0.348, 6.902], [4.126, 7.229, 3.864], [10.036, 6.659, 10.222], [1.345, 0.056, 3.957], [8.52, 2.106, 6.927], [7.879, 4.362, 9.679]], "Y": [[3.88, 3.241, 3.738], [0.927, 3.797, 2.157], [5.718, 8.863, 8.208], [5.104, 1.096, 9.507], [4.721, 6.288, 1.804], [7.783, 6.432, 10.516], [8.369, 6.833, 6.527], [11.206, 6.961, 3.563]]}}, "structure_relaxed_by_dft": {"cubic_cell_side_angstrom": 11.242, "positions_angstrom": {"Hf": [[8.536, 3.877, 7.788], [10.969, 8.358, 9.144], [3.007, 6.442, 8.889], [7.92, 7.341, 2.954], [8.59, 9.981, 6.904], [8.96, 0.65, 1.846], [3.471, 3.527, 7.35], [8.784, 1.656, 4.85], [10.767, 9.15, 1.115], [8.397, 2.781, 10.81], [2.292, 0.068, 8.445], [8.203, 10.772, 10.042], [3.236, 0.768, 1.045], [5.618, 0.247, 3.405], [6.329, 4.674, 4.905], [2.946, 7.003, 5.444], [3.613, 4.121, 11.079], [0.172, 2.291, 10.696], [5.109, 0.954, 6.346], [0.596, 5.991, 10.932], [0.228, 4.312, 5.592], [10.506, 1.283, 7.643], [8.958, 3.862, 2.591], [1.416, 1.469, 5.243], [5.576, 8.622, 4.818], [2.238, 9.659, 3.435], [6.09, 9.344, 0.948], [2.77, 9.03, 10.895]], "O": [[0.635, 1.067, 9.251], [10.59, 10.863, 1.958], [2.349, 10.211, 1.343], [7.979, 3.546, 4.374], [9.599, 10.989, 8.446], [9.539, 7.954, 1.993], [10.562, 4.563, 3.69], [9.866, 1.999, 3.178], [2.975, 5.734, 7.042], [4.532, 4.226, 5.664], [9.515, 11.237, 5.749], [1.389, 9.563, 9.062], [6.322, 9.78, 10.249], [7.817, 2.524, 1.445], [5.273, 5.08, 0.106], [4.263, 8.393, 0.857], [10.738, 2.284, 5.684], [1.443, 1.806, 0.935], [1.619, 3.171, 4.129], [6.66, 9.049, 3.059], [5.711, 1.933, 4.599], [3.335, 10.962, 10.345], [3.821, 1.29, 2.874], [0.458, 5.843, 1.628], [7.92, 10.45, 0.864], [8.181, 5.557, 2.086], [7.182, 8.662, 6.246], [9.603, 1.089, 11.078], [7.22, 7.298, 8.708], [1.808, 8.539, 5.062], [3.766, 4.534, 9.083], [9.945, 2.799, 9.069], [3.87, 8.176, 9.314], [2.711, 6.193, 10.933], [7.719, 0.509, 3.471], [9.95, 4.949, 6.837], [4.267, 10.904, 7.755], [10.133, 3.534, 0.73], [4.225, 9.95, 3.824], [4.222, 2.206, 11.193], [4.453, 8.071, 6.41], [3.064, 4.336, 1.837], [9.764, 8.413, 7.493], [1.518, 3.378, 6.815], [7.241, 1.366, 10.05], [3.099, 1.919, 8.634], [1.299, 5.86, 4.921], [5.47, 2.346, 7.672], [6.003, 10.672, 5.339], [9.25, 7.228, 4.535], [5.463, 4.661, 3.135], [1.24, 4.033, 10.694], [0.867, 8.511, 2.524], [5.227, 11.119, 1.399], [9.785, 9.382, 10.478], [1.043, 6.749, 8.887], [6.684, 6.675, 4.603], [6.758, 7.403, 1.076], [7.216, 4.948, 6.774], [0.885, 8.165, 11.118], [3.343, 1.714, 5.819], [7.156, 10.633, 8.121], [0.985, 0.362, 6.889], [4.1, 7.235, 3.841], [10.031, 6.667, 10.216], [1.397, 0.064, 3.948], [8.516, 2.117, 6.914], [7.884, 4.367, 9.68]], "Y": [[3.881, 3.255, 3.733], [0.924, 3.767, 2.143], [5.712, 8.855, 8.203], [5.105, 1.063, 9.516], [4.666, 6.287, 1.782], [7.755, 6.414, 10.544], [8.367, 6.83, 6.526], [11.148, 6.902, 3.525]]}}, "run_times": ["melt and quench on the learned potential PET-MAD-S 1.6 (with VASP's single points, to correct its pressure), 6 runs (96 to 104 atoms): 6,153 to 17,915 s each on 4 vCPUs (AMD EPYC, Intel Xeon).", "r²SCAN+rVV10 relaxation in VASP, 6 runs (96 to 104 atoms): 357 to 714 s each on 16 vCPUs (AMD EPYC, Intel Xeon).", "r²SCAN response to a field in VASP, 4 runs (96 to 104 atoms): 1,044 to 2,310 s each on 16 vCPUs (AMD EPYC, Intel Xeon).", "r²SCAN+rVV10 force constants in VASP, 4 runs (96 to 104 atoms): 760 to 1,055 s each on 16 vCPUs (AMD EPYC).", "r²SCAN+rVV10 elastic constants in VASP, 6 runs (96 to 104 atoms): 759 to 1,821 s each on 16 vCPUs (AMD EPYC, Intel Xeon).", "HSE06 levels in VASP, 4 runs (96 to 104 atoms): 286 to 455 s each on 16 vCPUs (AMD EPYC, Intel Xeon).", "r²SCAN optical spectrum in VASP, 4 runs (96 to 104 atoms): 662 to 1,028 s each on 16 vCPUs (AMD EPYC, Intel Xeon)."]}